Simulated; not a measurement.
{"formula": "ScRhCuAu", "space_group": "Pmmm", "property": "Bader charges", "method": {"name": "r²SCAN, with Bader's analysis of the density", "program": "our DFT code", "known_error": "In our tests on over 100 crystals, our DFT code's and VASP's mean charges of an element differed by 0.01 e in the median, and by about 0.3 e at most, in perchlorates, where our DFT code's match a calculation with all the electrons."}, "notes": ["A Bader charge is not an oxidation state: in a salt it's usually smaller, and in an alloy it also counts how the atoms share the space.", "Our own script averages the atoms' charges, and gives any maximum of the density on a bond between two like atoms of a non-metal or metalloid to those atoms.", "Electrons between the atoms, as in an electride, count as an atom's unless the density has a maximum there.", "The values leave out spin–orbit coupling."], "values": {"mean_charges_e": {"Sc": 1.63, "Rh": -0.71, "Cu": -0.01, "Au": -0.91}, "mean_basin_volumes_Å3": {"Sc": 9.6, "Rh": 18.3, "Cu": 12.7, "Au": 20.3}}, "structure": {"cell": {"a": 3.742, "b": 3.855, "c": 4.219}, "sites": [["Sc", "1a", 0, 0, 0], ["Rh", "1f", 0.5, 0.5, 0], ["Cu", "1g", 0, 0.5, 0.5], ["Au", "1d", 0.5, 0, 0.5]], "relaxed_in": "r²SCAN", "starting_structure": "a calculated one from the Alexandria database"}, "ground_state": {"method": "r²SCAN", "program": "our DFT code", "energy_above_hull_meV_per_atom": 0, "magnetic_order": "none"}, "run_times": {"this_property": ["Our DFT code, r²SCAN single point with Bader charges (4 atoms, 3,432 k-points): 33 s on 4 vCPUs (AMD EPYC)."]}}